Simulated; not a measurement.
{"formula": "Sn2VCl6", "space_group": "P2_1/c", "property": "refractive index and optical absorption", "method": {"name": "r²SCAN+U+rVV10 by independent particles, moved to HSE06's gap, without excitons, local fields, phonons or spin–orbit coupling", "program": "dft", "known_error": "We have no test on magnets, and in our tests on 54 other crystals with direct gaps over 1.2 eV, it missed the refractive index measured below the gap by 3% on average."}, "notes": ["In a magnet one shift for all transitions is crude, and those within an ion's own shell, which colour many such crystals, are missing.", "Spin–orbit coupling, which is left out, narrows the band gap by an estimated 0.05 eV, and may move the onsets by as much.", "The onsets share the error of HSE06's gap. In our tests on 44 magnetic insulators of 3d metals, HSE06 missed the measured gap, mostly an edge of absorption, by 0.7 eV on average, and was usually too wide.", "Coordinates of k are in the reciprocal axes of the conventional cell.", "The remaining notes are on the crystal's structure and ground state.", "In our tests on five chlorides and bromides, the gap in r²SCAN with a U was up to 1.5 eV too narrow.", "r²SCAN+U+rVV10 can choose the wrong magnetic order, or give one to a crystal that really has none."], "caution": "The crystal's structure or ground state is in some doubt; see the notes after the results.", "values": {"refractive_index_at_long_wavelengths": 2.05, "electronic_permittivity": 4.2, "refractive_index_at_589_nm": 2.13, "refractive_index_at_589_nm_by_polarisation": {"along b": 2.1, "at 18° from c": 2.14, "at 17° from a": 2.15}, "birefringence_at_long_wavelengths": 0.03, "birefringence_at_589_nm": 0.043, "abbe_number": 17, "onset_of_direct_absorption_at_1_per_μm_eV": 3.11, "onset_above_band_gap_eV": 0.2, "onset_of_direct_absorption_at_10_per_μm_eV": 4.56, "direct_absorption_at_589_nm_per_μm": 0, "efficiency_of_an_ideal_solar_cell_0.5_μm_thick_by_direct_absorption_percent": 3.6}, "structure": {"cell": {"a": 6.566, "b": 7.733, "c": 11.263, "beta": 124.68}, "sites": [["Sn", "4e", 0.3217, 0.1486, 0.789], ["V", "2a", 0, 0, 0], ["Cl", "4e", 0.171, 0.0308, 0.2597], ["Cl", "4e", 0.2335, 0.7237, 0.0577], ["Cl", "4e", 0.3556, 0.1673, 0.0368]], "relaxed_in": "r²SCAN+U+rVV10 (U = 1 eV on V)", "starting_structure": "a calculated one from the Alexandria database"}, "ground_state": {"method": "r²SCAN+U+rVV10", "program": "dft", "energy_above_hull_meV_per_atom": 1, "magnetic_order": "antiferromagnetic", "kind_of_order_is_decided_in_this_method": false}, "notes_on_the_results": {"notes": ["Every transition is moved up by 0.70 eV, which makes the least direct gap 2.95 eV, as in HSE06. The band gap in HSE06 is 2.91 eV, and without phonons nothing is absorbed between the two.", "The transition across r²SCAN+U+rVV10's least direct gap, at a point near k = (0.3, 0.09, 0.03), is weak: its Kane energy 2|p|²/m is 0.03 eV, as a mean over polarisations. The first transition at that point whose mean Kane energy is 1 eV or more lies 1.64 eV higher.", "Some polarisation reaches 1 per μm at 3.08 eV, and at 3.17 eV all of them do, a spread of 0.09 eV. The first polarisation lies perpendicular to the ab plane and the last along b, 90° apart.", "Up to 10 eV, the mean ε₂, smoothed by 0.1 eV, has peaks of 0.62 at 4.0 eV, 4.3 at 5.0 eV and 6.4 at 6.9 eV.", "Sunlight (AM1.5G) offers 2.4 mA/cm² above the band gap of 2.91 eV, of which a film 500 nm thick on a mirror, with no reflection at its front, absorbs 1.5. With only the radiative loss of a perfect absorber with that gap, a film's efficiency would be 3.6%.", "The remaining notes are on the crystal's structure and ground state.", "The magnetic order is undecided, since the lowest states are too close to rank with confidence.", "The gap depends on the order: in r²SCAN+U+rVV10 and on the same k-points, another state, with a net moment of 3.0 μB per formula unit, has a gap that is 0.07 eV narrower."]}, "run_times": {"this_property": ["HSE06 single point with band energies (18 atoms, 16 k-points, bands at 2 k-points, spin-polarised): 39 s on 16 vCPUs (AMD EPYC).", "r²SCAN+U+rVV10 single point with independent-particle optics (18 atoms, 80 k-points, 40-point k-mesh for the optics, 178 bands, k·p interpolation between the k-points, spin-polarised): 2.1 min on 16 vCPUs (Intel Xeon).", "r²SCAN+U+rVV10 single point with independent-particle optics (18 atoms, 80 k-points, 1 k-point for the optics, 42 empty bands, spin-polarised): 2.4 min on 16 vCPUs (Intel Xeon).", "Together these used 82 vCPU-minutes."]}}